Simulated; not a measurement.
{"formula": "Ba3Sb4", "space_group": "Fdd2", "property": "surface energy and band edges", "of": {"face": "(1 3 0)", "terminations": ["half a plane of Sb, with half a plane of Sb at 0.14 Å, 2.5 Ba (out of 3 Ba) at 0.61 Å and Sb at 1.09 Å beneath it as cut", "0.5 Ba (out of 3 Ba), with half a plane of Sb at 0.50 Å, half a plane of Sb at 0.59 Å and Sb at 2.54 Å beneath it as cut"]}, "method": {"name": "r²SCAN+rVV10 on a slab, with HSE06 for the band edges that are marked so", "program": "dft", "known_error": "In our tests on ten faces, ionisation energies were on average 0.4 eV off in HSE06 and 0.8 in r²SCAN, and up to 1.1 and 1.7 too low (MgO), and seven faces' affinities 0.3 and 0.4 eV off on average, and up to 0.9 and 1.2; the surface energy is untested."}, "notes": ["The band edges are the crystal's own, and leave out the face's states in the gap, which either side may hold.", "The cut isn't flat, but goes round some atoms.", "The cut breaks 14.6 Ba–Sb (3.53 to 3.70 Å) and 0.6 Sb–Sb (2.92 Å) bonds per nm², for the two new faces together.", "The slab's two sides differ, so its energy and stress are their means, and any pair of numbers is in the order of the terminations.", "The slab is bare and stoichiometric. A learned potential (PET-OMat) chose its cut and starting positions, from which r²SCAN+rVV10 relaxed it, with its middle held. A reconstruction may have been missed.", "The values leave out spin–orbit coupling.", "The remaining notes are on the crystal's structure and ground state.", "Without spin–orbit coupling, a narrow gap in r²SCAN+rVV10 of a compound of Sb, Te, Hg or Tl can be too wide as well as too narrow."], "caution": "Some of these results are doubtful; see the notes after them.", "values": {"mean_surface_energy_J_per_m2": 0.56, "ionisation_energy_eV": [3.43, 3.77], "electron_affinity_eV": [2.85, 3.2], "ionisation_energy_hse06_eV": [3.53, 3.84], "electron_affinity_hse06_eV": [2.7, 3.01], "filled_surface_states_above_valence_top_eV": 0.21, "empty_surface_states_below_conduction_bottom_eV": 0.21, "mean_tensile_surface_stress_averaged_over_directions_N_per_m": 0.4, "outer_atoms_move_out_from_slab_middle_A": [{"Sb": 0.14}, {"Ba": -0.13}]}, "structure": {"cell": {"a": 16.561, "b": 20.052, "c": 6.666}, "sites": [["Ba", "8a", 0, 0, 0], ["Ba", "16b", 0.0033, 0.1664, 0.47], ["Sb", "16b", 0.0837, 0.3311, 0.4737], ["Sb", "16b", 0.0881, 0.496, 0.0035]], "relaxed_in": "r²SCAN+rVV10", "starting_structure": "a calculated one, made by putting other elements into a structure from the Materials Project or the Crystallography Open Database and relaxing it with the learned potential PET-OMat", "slab": {"atoms": 84, "thickness_A": 18.6, "surface_cell": {"a": 6.67, "b": 26.79, "gamma": 90.0}}}, "ground_state": {"method": "r²SCAN+rVV10", "program": "dft", "energy_above_hull_meV_per_atom": 0, "magnetic_order": "none"}, "notes_on_the_results": {"notes": ["The slab has a gap of at most 0.2 eV, because its faces have states of their own or charge passes between them. Moments or a larger reconstruction could widen the gap and lower the energy.", "Another cut of this face gives 0.54 J/m²."]}, "run_times": {"this_property": ["The learned potential PET-OMat, first guess at the structure, which DFT may not use (14 atoms): 9 s on 4 vCPUs (AMD EPYC).", "The learned potential PET-OMat, screening and relaxations of candidate slabs, 3 runs (at most 128 atoms): from 77 s (1 face) to 5.8 min (16 faces) on 16 vCPUs, summing to 8.5 min.", "r²SCAN+rVV10 relaxation in a fixed cell, 10 runs (cell with vacuum): from 51 s (28 atoms, 12 k-points, 7 steps) to 6.8 min (84 atoms, 10 k-points, 10 steps) on 16 vCPUs, summing to 34 min.", "r²SCAN+rVV10 single point, 21 runs: from 19 s (28 atoms, 6 k-points, cell with vacuum) to 7.6 min (84 atoms, 27 k-points, cell with vacuum) on 16 vCPUs, summing to 44 min.", "r²SCAN+rVV10 single point (14 atoms, 75 k-points): 30 s on 4 vCPUs (AMD EPYC).", "r²SCAN+rVV10 single point with band energies, 4 runs (cell with vacuum): from 1.8 min (42 atoms, 15 k-points, bands at 17 k-points) to 12 min (84 atoms, 27 k-points, bands at 11 k-points) on 16 vCPUs, summing to 30 min.", "r²SCAN+rVV10 single point with band energies (14 atoms, 45 k-points, bands at 1 k-point): 29 s on 4 vCPUs (AMD EPYC).", "HSE06 single point with band energies (14 atoms, 45 k-points, bands at 1 k-point): 22 s on 32 vCPUs (AMD EPYC).", "HSE06 single point with band energies (14 atoms, 45 k-points, bands at 1 k-point): 52 s on 32 vCPUs (AMD EPYC).", "HSE06 single point, 4 runs (cell with vacuum): from 91 s (28 atoms, 6 k-points) to 9.2 min (56 atoms, 4 k-points) on 16 vCPUs (AMD EPYC), summing to 18 min.", "Together these used 37 vCPU-hours.", "These runs were for 5 cuts of its faces together."]}}